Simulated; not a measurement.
{"material": "amorphous BaSiO₃ on SiGe", "family": "amorphous insulators on silicon, germanium and other cubic channels", "design": {"channel": "SiGe", "host": "Ba", "guest": "Si", "share": 0.5, "nitrogen": 0}, "what": "one cell of amorphous BaSiO₃", "formula": "Ba21O63Si21", "method": "Quenched from the melt with the learned potential PET-MAD, which also gave the vibrations, and relaxed with its cell in r²SCAN (our DFT code). The gap with vibrations is from one snapshot, so its difference from the gap at rest is noisy. A gap is at Γ. It passes over one filled level for every 20 anions, and up to as many empty ones that are spread over fewer than ten atoms. The optical permittivity is from r²SCAN in VASP.", "check_against_measurements": {"summary": "This method failed its check, against internal photoemission from one group on 12 channels and photoemission from seven groups on silicon. Between channels, a change in the insulator's conduction edge over the channel's valence edge was 0.68 eV off (root mean square), where 0.5 was allowed and predicting no change gives 0.70. A change of insulator was 0.69 eV off for electrons, against 0.64, and 0.87 for holes, against 0.92. Without silica, both were about twice as far off as predicting no change. Against internal photoemission, the conduction edges of insulators other than silica lay 0.5 eV too low on silicon, on average, and 0.5 eV too high on germanium. Barriers for holes were 0.7 eV too high on average, and Al₂O₃'s and HfO₂'s on silicon 0.9 to 2.3 eV too high. Nine of the alloy channels weren't compared, SiGe among them. The channel's gap, which the barrier for electrons subtracts, is unchecked, as are the density, the permittivity and the bonds.", "properties": {}}, "caveats": ["By our own rule, a cell is partly crystallised if its cations' strongest Bragg peak is over half a perfect crystal's. Glassy ones have 0.15 to 0.4 of it, and some lie between.", "The hybrid's gaps of these glasses can miss those of real films by about 2 eV either way. Silica's is 9.9 eV against a measured 8.9 (Afanas'ev and Stesmans, 2000)."], "quench_ps": 13.8, "partly_crystallised": false, "density_g_cm3": 4.078, "optical_permittivity_zz": 2.715, "gap_ev": {"r2scan": 4.493, "hse06": 5.472, "dielectric_dependent_pbe0": 7.305, "dielectric_dependent_pbe0_with_vibrations": 7.217}, "cations": {"Ba": {"anions_around": 6.714, "median_bond_angstrom": 2.751}, "Si": {"anions_around": 4.0, "median_bond_angstrom": 1.641}}, "largest_force_left_ev_angstrom": 0.054, "structure_from_learned_potential": {"lattice_angstrom": [[12.301, 0.0, 0.0], [0.0, 12.301, 0.0], [0.0, 0.0, 12.301]], "sites_fractional": [["O", 0.6831, 0.7037, 0.3054], ["Ba", 0.0269, 0.7168, 0.1733], ["Si", 0.0957, 0.4352, 0.28], ["Si", 0.0576, 0.1604, 0.5329], ["Ba", 0.7871, 0.6631, 0.8819], ["Ba", 0.481, 0.0855, 0.1641], ["O", 0.4433, 0.5824, 0.8704], ["O", 0.664, 0.9554, 0.1534], ["O", 0.6871, 0.0498, 0.3478], ["O", 0.9394, 0.1048, 0.5211], ["O", 0.7609, 0.2507, 0.3929], ["O", 0.6806, 0.5104, 0.7493], ["Si", 0.7772, 0.4312, 0.7133], ["Si", 0.3436, 0.8826, 0.7472], ["O", 0.0419, 0.2927, 0.5027], ["Si", 0.3779, 0.36, 0.5853], ["Ba", 0.5377, 0.3801, 0.8588], ["Si", 0.2494, 0.1823, 0.0346], ["Ba", 0.7933, 0.0539, 0.979], ["Ba", 0.8495, 0.4374, 0.421], ["O", 0.8133, 0.7453, 0.696], ["O", 0.0265, 0.0187, 0.9542], ["O", 0.5137, 0.579, 0.1248], ["O", 0.4638, 0.9371, 0.7706], ["O", 0.2435, 0.9293, 0.8128], ["Ba", 0.9933, 0.6491, 0.6216], ["Si", 0.7466, 0.8152, 0.6087], ["O", 0.2543, 0.3377, 0.5234], ["O", 0.3604, 0.2151, 0.2832], ["Si", 0.2242, 0.8111, 0.5513], ["O", 0.4085, 0.7655, 0.9952], ["O", 0.6693, 0.4807, 0.9944], ["Si", 0.2605, 0.8561, 0.2878], ["O", 0.5676, 0.7597, 0.8399], ["O", 0.6958, 0.7314, 0.5174], ["Si", 0.7583, 0.6249, 0.2304], ["O", 0.2493, 0.8365, 0.4224], ["Ba", 0.5324, 0.6218, 0.6407], ["Si", 0.5865, 0.8853, 0.7869], ["O", 0.128, 0.1057, 0.4348], ["O", 0.1732, 0.3256, 0.2668], ["O", 0.1367, 0.5396, 0.2166], ["O", 0.7197, 0.6612, 0.105], ["Si", 0.4471, 0.7128, 0.8834], ["Ba", 0.3008, 0.5635, 0.0756], ["O", 0.8702, 0.1618, 0.7844], ["O", 0.8178, 0.9092, 0.555], ["O", 0.5057, 0.6859, 0.42], ["O", 0.0195, 0.6611, 0.8149], ["Ba", 0.9903, 0.9237, 0.4192], ["Si", 0.1327, 0.3894, 0.52], ["O", 0.1021, 0.8481, 0.5827], ["O", 0.7048, 0.2377, 0.909], ["O", 0.6091, 0.2303, 0.2394], ["Si", 0.7871, 0.2571, 0.8112], ["Ba", 0.2589, 0.5581, 0.7455], ["O", 0.2368, 0.6833, 0.5743], ["Ba", 0.5343, 0.383, 0.3654], ["Si", 0.7534, 0.9919, 0.2405], ["O", 0.1103, 0.459, 0.6269], ["O", 0.7239, 0.3042, 0.6972], ["O", 0.1086, 0.4681, 0.413], ["Ba", 0.2309, 0.8962, 0.0182], ["O", 0.357, 0.9442, 0.2656], ["O", 0.797, 0.1236, 0.2066], ["O", 0.2979, 0.7415, 0.2303], ["O", 0.2906, 0.2953, 0.0919], ["O", 0.3678, 0.3721, 0.7162], ["O", 0.8596, 0.922, 0.2569], ["O", 0.3439, 0.0999, 0.0114], ["Ba", 0.0613, 0.321, 0.7812], ["Si", 0.7104, 0.1777, 0.2986], ["Ba", 0.3087, 0.598, 0.3912], ["Si", 0.0609, 0.6091, 0.9297], ["O", 0.4511, 0.2627, 0.5364], ["O", 0.9512, 0.5864, 0.0036], ["O", 0.1489, 0.1216, 0.1073], ["O", 0.1115, 0.1523, 0.6513], ["O", 0.961, 0.2112, 0.0352], ["O", 0.4165, 0.4785, 0.5381], ["O", 0.3181, 0.8848, 0.6156], ["O", 0.1398, 0.8874, 0.2453], ["O", 0.3667, 0.7525, 0.7792], ["Ba", 0.0103, 0.175, 0.2667], ["Ba", 0.8684, 0.4021, 0.0624], ["Ba", 0.5117, 0.784, 0.1913], ["Si", 0.6334, 0.6619, 0.4225], ["O", 0.1388, 0.6956, 0.9966], ["O", 0.8772, 0.6144, 0.2742], ["O", 0.6621, 0.5369, 0.4466], ["O", 0.1594, 0.2012, 0.9334], ["O", 0.9767, 0.3865, 0.2551], ["O", 0.701, 0.501, 0.2118], ["Ba", 0.7451, 0.1055, 0.5702], ["Ba", 0.3301, 0.1031, 0.4609], ["O", 0.1319, 0.4984, 0.9062], ["O", 0.3591, 0.4313, 0.2482], ["Ba", 0.0435, 0.9789, 0.7431], ["Si", 0.6348, 0.5474, 0.0985], ["Si", 0.3016, 0.3167, 0.2281], ["Si", 0.0595, 0.1342, 0.0026], ["O", 0.6701, 0.9511, 0.8573], ["O", 0.6316, 0.8639, 0.6628], ["O", 0.8612, 0.4727, 0.6262], ["O", 0.848, 0.3819, 0.8244]]}, "structure_after_r2scan": {"lattice_angstrom": [[11.986, 0.105, -0.347], [0.105, 12.112, -0.25], [-0.347, -0.25, 12.586]], "sites_fractional": [["O", 0.692, 0.7078, 0.3217], ["Ba", 0.0276, 0.7195, 0.1732], ["Si", 0.0956, 0.4273, 0.2759], ["Si", 0.0592, 0.1595, 0.5344], ["Ba", 0.774, 0.6651, 0.8918], ["Ba", 0.4775, 0.0729, 0.1594], ["O", 0.4364, 0.5969, 0.8753], ["O", 0.6665, 0.9438, 0.1441], ["O", 0.6894, 0.032, 0.3398], ["O", 0.937, 0.1049, 0.5269], ["O", 0.7557, 0.2395, 0.3944], ["O", 0.6772, 0.5192, 0.7463], ["Si", 0.7692, 0.4281, 0.7162], ["Si", 0.3275, 0.8995, 0.7482], ["O", 0.0475, 0.2892, 0.4912], ["Si", 0.3959, 0.3673, 0.5677], ["Ba", 0.5366, 0.3927, 0.8552], ["Si", 0.2505, 0.1806, 0.0212], ["Ba", 0.7841, 0.0591, 0.9906], ["Ba", 0.8605, 0.4234, 0.4188], ["O", 0.8084, 0.7618, 0.722], ["O", 0.0162, 0.0135, 0.9439], ["O", 0.516, 0.5855, 0.131], ["O", 0.4513, 0.9539, 0.7705], ["O", 0.2249, 0.9503, 0.8075], ["Ba", 0.9576, 0.6454, 0.623], ["Si", 0.741, 0.8237, 0.6277], ["O", 0.2639, 0.3344, 0.5202], ["O", 0.3736, 0.2136, 0.2771], ["Si", 0.2249, 0.802, 0.5493], ["O", 0.4147, 0.7844, 0.0017], ["O", 0.6708, 0.4935, 0.9986], ["Si", 0.2482, 0.8655, 0.2937], ["O", 0.5601, 0.7745, 0.841], ["O", 0.7109, 0.7288, 0.5328], ["Si", 0.7693, 0.6305, 0.2458], ["O", 0.2323, 0.83, 0.4217], ["Ba", 0.5092, 0.6257, 0.6314], ["Si", 0.5764, 0.8973, 0.7855], ["O", 0.1301, 0.0912, 0.4462], ["O", 0.1808, 0.3187, 0.262], ["O", 0.1329, 0.5306, 0.2132], ["O", 0.7264, 0.6698, 0.1236], ["Si", 0.4419, 0.7295, 0.8884], ["Ba", 0.2992, 0.5591, 0.0731], ["O", 0.8728, 0.1658, 0.7853], ["O", 0.8139, 0.9188, 0.5821], ["O", 0.5127, 0.6919, 0.4254], ["O", 0.0195, 0.6333, 0.8088], ["Ba", 0.9791, 0.9147, 0.4309], ["Si", 0.1391, 0.3887, 0.5129], ["O", 0.0959, 0.8146, 0.5809], ["O", 0.7122, 0.246, 0.9176], ["O", 0.6263, 0.2113, 0.2184], ["Si", 0.786, 0.2596, 0.8186], ["Ba", 0.2449, 0.5749, 0.7483], ["O", 0.2772, 0.6811, 0.5702], ["Ba", 0.5503, 0.3756, 0.3532], ["Si", 0.7587, 0.9675, 0.2385], ["O", 0.1107, 0.4635, 0.6152], ["O", 0.7077, 0.3021, 0.71], ["O", 0.1147, 0.4639, 0.4066], ["Ba", 0.2203, 0.8941, 0.0032], ["O", 0.3535, 0.9481, 0.2897], ["O", 0.8194, 0.0959, 0.222], ["O", 0.2784, 0.7506, 0.2269], ["O", 0.2903, 0.293, 0.088], ["O", 0.3941, 0.4121, 0.6914], ["O", 0.8566, 0.8812, 0.2596], ["O", 0.3508, 0.1018, 0.9945], ["Ba", 0.0546, 0.3333, 0.7715], ["Si", 0.7206, 0.159, 0.2953], ["Ba", 0.3085, 0.5989, 0.3777], ["Si", 0.06, 0.5999, 0.9292], ["O", 0.4697, 0.2589, 0.5367], ["O", 0.9508, 0.5852, 0.9999], ["O", 0.1589, 0.111, 0.0901], ["O", 0.112, 0.1634, 0.6539], ["O", 0.9574, 0.2036, 0.0431], ["O", 0.4308, 0.4716, 0.5003], ["O", 0.3039, 0.8946, 0.6177], ["O", 0.1269, 0.9125, 0.2515], ["O", 0.3491, 0.7713, 0.7914], ["Ba", 0.0412, 0.1464, 0.2591], ["Ba", 0.8718, 0.4012, 0.063], ["Ba", 0.5077, 0.7854, 0.2083], ["Si", 0.6436, 0.6629, 0.4322], ["O", 0.1363, 0.6969, 0.992], ["O", 0.8936, 0.6173, 0.2899], ["O", 0.6763, 0.5354, 0.4442], ["O", 0.1469, 0.2027, 0.9281], ["O", 0.9753, 0.3729, 0.2523], ["O", 0.7115, 0.5042, 0.2154], ["Ba", 0.7354, 0.1184, 0.5701], ["Ba", 0.3414, 0.1002, 0.4598], ["O", 0.1413, 0.49, 0.9166], ["O", 0.3672, 0.4311, 0.2403], ["Ba", 0.0183, 0.9905, 0.7319], ["Si", 0.6408, 0.5561, 0.1064], ["Si", 0.3089, 0.3142, 0.2213], ["Si", 0.0542, 0.1304, 0.9943], ["O", 0.6664, 0.9685, 0.85], ["O", 0.6148, 0.8651, 0.6636], ["O", 0.855, 0.4484, 0.6287], ["O", 0.8452, 0.3872, 0.8289]]}, "run_times": ["r²SCAN and HSE06 on the channel's crystal in our DFT code (8 atoms): 40 s on 16 vCPUs (AMD EPYC).", "melt, quench and vibrations of the glass with PET-MAD, 6 runs (105 atoms): 1,019 to 1,570 s each on 4 vCPUs (AMD EPYC, Intel Xeon).", "r²SCAN relaxation of the glass in our DFT code, 6 runs (105 atoms): 133 to 418 s each on 16 vCPUs (AMD EPYC).", "levels of the glass in our DFT code, once with HSE06 and twice with dielectric-dependent PBE0, 6 runs (105 atoms): 228 to 705 s each on 16 vCPUs (AMD EPYC, Intel Xeon).", "melt and quench of the insulator on the channel with PET-MAD, 10 runs (224 atoms): 584 to 1,225 s each on 16 vCPUs (AMD EPYC, Intel Xeon).", "r²SCAN relaxation of the stack in our DFT code, 10 runs (224 atoms): 192 to 566 s each on 16 vCPUs (Intel Xeon)."]}